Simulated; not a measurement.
{"formula": "Sr2Ag7", "space_group": "R-3m", "property": "relaxed structure and formation energy", "method": {"name": "r²SCAN", "program": "dft", "known_error": "On alloys and other crystals with few anions or none in our tests, it missed measured formation enthalpies by 0.05 eV per atom and volumes by 1.5% on average. Its competing phases and elements may have used any of our builds. Put on one zero, their energies agreed within 0.13 meV per atom in nine of ten, but about one magnetic run in fifty ended in another state."}, "notes": ["A learned potential took the relaxation's first steps, and DFT finished it. No distortion of lower symmetry was looked for, except any that an order of spins or orbitals brings, so the crystal may be unstable against one.", "The hull is built from a list of measured and predicted phases of these elements, in the same method. Most of those were relaxed by a learned potential and then loosely by DFT, which in a few left the potential's cell as it was.", "In our tests the cohesive energies of 22 transition metals missed by 0.4 eV per atom on average, and a compound carries its elements' errors in proportion.", "The states at the Fermi level are averaged over about 0.1 eV.", "A label such as Sr1 counts that element's sites, in the structure's order.", "The formation energy is relative to fcc Sr (ferromagnetic in r²SCAN, unlike the real metal; the moments lower that metal by about 8 meV per Sr atom) and fcc Ag."], "structure": {"cell": {"a": 5.772, "c": 41.826}, "sites": [["Sr", "6c", 0, 0, 0.3514], ["Sr", "6c", 0, 0, 0.4486], ["Ag", "3a", 0, 0, 0], ["Ag", "6c", 0, 0, 0.1119], ["Ag", "6c", 0, 0, 0.2218], ["Ag", "9d", 0.5, 0, 0.5], ["Ag", "18h", 0.1661, 0.8339, 0.7234]], "relaxed_in": "r²SCAN", "before_relaxation": {"source": "a calculated one from the Alexandria database", "space_group": "R-3m", "cell": {"a": 5.833, "c": 42.408}, "sites": [["Sr", "6c", 0, 0, 0.3515], ["Sr", "6c", 0, 0, 0.4487], ["Ag", "3a", 0, 0, 0], ["Ag", "6c", 0, 0, 0.1118], ["Ag", "6c", 0, 0, 0.2218], ["Ag", "9d", 0.5, 0, 0.5], ["Ag", "18h", 0.1659, 0.8341, 0.7232]]}}, "values": {"formation_energy_eV_per_atom": -0.195, "energy_above_hull_meV_per_atom": 22, "cohesive_energy_eV_per_atom": 2.83, "band_gap_eV": 0.0, "states_at_fermi_level_per_eV_per_atom": 0.48, "unenhanced_sommerfeld_coefficient_mJ_per_K2_per_mol_of_atoms": 1.14, "density_g_per_cm3": 7.68, "volume_Å3_per_atom": 22.35, "magnetic_order": "none", "dimensions_of_bonding": 3, "is_polar": false, "nearest_neighbours_Å": {"Ag–Ag": 2.83, "Sr–Ag": 3.31}, "neighbours": {"Sr1": "12 Ag (6 at 3.31, 3 at 3.42 and 3 at 3.54 Å) and 4 Sr (3 at 3.66 and 1 at 4.06 Å)", "Sr2": "18 Ag (6 at 3.34, 6 at 3.60 and 6 at 3.78 Å) and 2 Sr at 4.06 and 4.30 Å", "Ag1": "6 Ag at 2.90 Å and 6 Sr at 3.42 Å [icosahedron]", "Ag2 and Ag3": "9 Ag (6 at 2.83 to 2.85 and 3 at 3.33 Å) and 3 Sr at 3.34 Å", "Ag4": "8 Ag (2 at 2.83, 2 at 2.84 and 4 at 2.89 Å) and 4 Sr at 3.60 Å [icosahedron]", "Ag5": "7 Ag at 2.83 to 2.90 Å and 5 Sr (2 at 3.31, 1 at 3.54 and 2 at 3.78 Å) [icosahedron]"}, "lowest_mixture_of_other_formulas": [{"formula": "SrAg5", "space_group": "P6/mmm", "share_of_atoms": 0.667, "formation_energy_eV_per_atom": -0.181, "structure_is_from": "the Materials Project"}, {"formula": "SrAg2", "space_group": "Imma", "share_of_atoms": 0.333, "formation_energy_eV_per_atom": -0.287, "structure_is_from": "the Materials Project"}], "energy_above_that_mixture_meV_per_atom": 22}, "notes_on_the_results": {"notes": ["Another structure of this formula, one built by analogy with a form of Ca₂Ag₇, in space group Cmcm, lies 2 meV per atom below the crystal, which counts as a tie, and its volume is about 2% smaller.", "No lower state came from starting with parallel spins."]}, "run_times": {"relaxation_and_ground_state": ["The learned potential PET-MAD, first guess at the structure, which DFT may not use (18 atoms): 10 s on 4 vCPUs (AMD EPYC).", "r²SCAN single point, 2 runs (18 atoms): 14 s (100 k-points, light settings) and 27 s (32 k-points, spin-polarised) on 4 vCPUs (Intel Xeon).", "r²SCAN single point, 3 runs (18 atoms): from 10 s (100 k-points, spin-polarised, light settings) to 16 s (338 k-points) on 16 vCPUs (Intel Xeon), summing to 42 s.", "r²SCAN relaxation, 2 runs (18 atoms): 14 s (100 k-points, 5 steps) and 25 s (338 k-points, 4 steps) on 16 vCPUs (Intel Xeon).", "r²SCAN single point with band energies (18 atoms, 121 k-points, bands at 88 k-points): 39 s on 16 vCPUs (Intel Xeon).", "Together these used 35 vCPU-minutes."]}}